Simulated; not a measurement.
{"formula": "La2GaSb4", "space_group": "P-4m2", "property": "plasma frequency and Fermi velocity", "method": {"name": "r²SCAN+rVV10", "program": "The DFT code and BoltzTraP2 26.3.1", "known_error": "In our tests on 28 metals, its plasma frequencies missed the measured ones by 13% in the median and were mostly too high, most of all in the magnets Fe and FeSn, at 1.7 and 2.6 times the measured."}, "notes": ["BoltzTraP2 interpolated the bands from 654 irreducible k-points. The sums over the Fermi surface are at 300 K, without spin–orbit coupling. The plasma frequency is Drude's, unscreened. All electrons are taken to have one mean free path λ, which isn't calculated. Correlations that make electrons heavier are left out."], "structure": {"cell": {"a": 4.408, "c": 10.461}, "sites": [["La", "2g", 0, 0.5, 0.2595], ["Ga", "1a", 0, 0, 0], ["Sb", "1c", 0.5, 0.5, 0.5], ["Sb", "1d", 0, 0, 0.5], ["Sb", "2g", 0, 0.5, 0.8486]], "relaxed_in": "r²SCAN+rVV10", "starting_structure": "a calculated one from the Alexandria database"}, "values": {"plasma_frequency_eV": 4.12, "rms_fermi_velocity_1e5_m_per_s": 8.03, "resistivity_times_mean_free_path_1e-16_ohm_m2": 26.7, "lowest_plasma_frequency_eV": 1.32, "highest_plasma_frequency_eV": 4.95, "resistivity_times_mean_free_path_along_best_axis_1e-16_ohm_m2": 18.8, "resistivity_times_mean_free_path_along_worst_axis_1e-16_ohm_m2": 161}, "ground_state": {"method": "r²SCAN+rVV10", "program": "dft", "energy_above_hull_meV_per_atom": 33, "magnetic_order": "none"}, "notes_on_the_results": {"notes": ["The plasma frequency is 4.95 eV in the ab plane and 1.32 along c, with a root mean square of 4.12. On their own k-mesh, these sums have 0.29 states per eV and atom at the Fermi level.", "The resistivity times λ is 18.8 × 10⁻¹⁶ Ω m² in the ab plane and 161 along c, with a harmonic mean of 26.7."]}, "run_times": {"this_property": ["r²SCAN+rVV10 single point with band energies (7 atoms, 256 k-points, bands at 50 k-points): 19 s on 4 vCPUs (AMD EPYC).", "r²SCAN+rVV10 single point with band energies, 6 runs (7 atoms, 256 k-points): from 11 s (bands at 105 k-points) to 28 s (bands at 654 k-points) on 16 vCPUs (AMD EPYC), summing to 1.8 min.", "BoltzTraP2, band interpolation and Boltzmann transport, 4 runs (7 atoms, 3 bands): from 4 s (50 irreducible k-points) to 7 s (654 irreducible k-points) on 4 vCPUs (AMD EPYC), summing to 21 s.", "Together these used 31 vCPU-minutes."]}}